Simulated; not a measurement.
{"formula": "LaNd5N6", "space_group": "C2/m", "property": "electric field gradients and quadrupole couplings", "method": {"name": "r²SCAN", "program": "our DFT code", "known_error": "In our tests on 74 crystals, 83 quadrupole couplings of various elements lay typically 10% from the measured ones, and within 25% four times in five, though small ones can be far off."}, "notes": ["The gradients are for atoms at rest. Vzz is the tensor's principal value of largest size. A coupling is the size of eQVzz/h, for the isotope's tabulated quadrupole moment Q (Stone, IAEA, INDC(NDS)-0833, 2021). A site's number counts its element's sites in the structure's order.", "Any hyperfine field from the 4f moments of Nd is left out.", "The remaining notes are on the crystal's structure and ground state.", "Nd is calculated as trivalent, with its 4f electrons held in the core, so their moment and levels are left out. Its PAW file is pslibrary's, regenerated with an added f projector that was set by agreement with VASP."], "caution": "The crystal's structure or ground state is in some doubt; see the notes after the results.", "structure": {"cell": {"a": 6.345, "b": 10.99, "c": 6.343, "beta": 109.45}, "sites": [["La", "2a", 0, 0, 0], ["Nd", "2d", 0, 0.5, 0.5], ["Nd", "4g", 0, 0.3335, 0], ["Nd", "4h", 0, 0.1675, 0.5], ["N", "4i", 0.253, 0, 0.7494], ["N", "8j", 0.2477, 0.3318, 0.7483]], "relaxed_in": "r²SCAN", "starting_structure": "a calculated one from the Alexandria database"}, "values": {"sites": {"La": {"Vzz_1e21_V_per_m2": -0.48, "asymmetry": 0.56, "isotope": "139La", "quadrupole_coupling_size_MHz": 2.41, "highest_NQR_line_MHz": 0.5}, "Nd1": {"Vzz_1e21_V_per_m2": null}, "Nd2": {"Vzz_1e21_V_per_m2": null}, "Nd3": {"Vzz_1e21_V_per_m2": null}, "N1": {"Vzz_1e21_V_per_m2": -0.53, "asymmetry": 0.31, "Vzz_axis": "along its bonds to La and Nd", "isotope": "14N", "quadrupole_coupling_size_MHz": 0.264, "highest_NQR_line_MHz": 0.219}, "N2": {"Vzz_1e21_V_per_m2": -0.54, "asymmetry": 0.19, "Vzz_axis": "along its bonds to La and Nd", "isotope": "14N", "quadrupole_coupling_size_MHz": 0.266, "highest_NQR_line_MHz": 0.212}}}, "ground_state": {"method": "r²SCAN", "program": "our DFT code", "energy_above_hull_meV_per_atom": 4, "magnetic_order_without_4f_moments": "none"}, "notes_on_the_results": {"notes": ["In 10²¹ V/m², Vzz comes out as −2.81 (asymmetry 0.65) at Nd1, −0.75 (asymmetry 0.05) at Nd2 and +1.41 (asymmetry 0.31) at Nd3. That isn't given as a value, since the 4f electrons are frozen as a round shell, which leaves out their own gradient.", "By Löwdin's projections, N1's p orbital along the axis of Vzz holds 1.41 electrons, and the two across it 1.40 each on average; N2's p orbital along the axis of Vzz holds 1.41 electrons, and the two across it 1.40 each on average. These counts move charge from anions to cations, so they compare only between sites with like neighbours, and to about 0.03 electron. In our tests an imbalance of under 0.2 electron followed the gradient poorly.", "The remaining notes are on the crystal's structure and ground state.", "In r²SCAN, a gap as narrow as this crystal's is often half the real one, or less."]}, "run_times": {"this_property": ["Our DFT code, r²SCAN single point with electric field gradients (12 atoms, 192 k-points): 25 s on 4 vCPUs (Intel Xeon).", "Our DFT code, r²SCAN single point (12 atoms, 192 k-points): 39 s on 4 vCPUs (Intel Xeon).", "Together these used 4.3 vCPU-minutes."]}}